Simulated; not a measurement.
{"material": "amorphous Si₇₂Mg₂₈ oxide", "family": "silicate, aluminate and oxynitride glasses", "design": {"Al": 0, "Mg": 28, "Sr": 0, "La": 0, "Y": 0, "Sc": 0, "Ta": 0, "Ti": 0, "nitrogen": 0}, "nominal_atomic_percent": {"Si": 26.47, "Mg": 10.29, "O": 63.23}, "method": "A learned potential (a NEP fitted to r²SCAN) cooled 16 melts of about 400 atoms from 4032 K at 7 K/ps in LAMMPS. Anions were kept from pairing in the melts, and any percentage of N in the name is of the anions. The densities and neighbours are the potential's, at 300 K, over the 16 that stayed amorphous. The mean coordination counts the anions around a cation, which lie within 2.7 Å of Mg and 2.1 Å of Si. The neighbours are counted in the same way. The rest are means over small cells, which the potential quenched faster. r²SCAN in the DFT code relaxed the atoms without spin, in a cell whose volume the potential had set, and HSE06 was run on the result. A gap lies between a cell's highest filled and lowest empty levels at Γ, so tail and defect states count. The formation energy is from the elements' crystals and O₂ and N₂ molecules, with no correction. The quench is many orders of magnitude faster than any real melt's, and the glass has no hydrogen or pores, so a deposited film may be denser or lighter. This composition may crystallise or unmix when it is really melted.", "check_against_measurements": {"summary": "This method's density was compared with 56 measurements on bulk silicate, aluminate and oxynitride glasses, of which 23 were new after the potential's last refit. It was 4% low on average and 11% low at worst, in the only glass with Ta, and a change between two glasses was off by 3.7% (root mean square). Only one glass had Ti, and every one with nitrogen also had Mg, Sr, Sc, Y or La. The number density is the same quantity over the known mean mass, so it has the same errors. No deposited film was compared, and nor was any gap, formation energy or coordination number.", "properties": {"density": {"bar": "met", "least_change_taken_as_resolved": "8%"}, "number density": {"bar": "met", "least_change_taken_as_resolved": "8%"}}}, "density_g_per_cm3": {"mean": 2.374, "standard_error": 0.01}, "atoms_per_nm3": {"mean": 71.279, "standard_error": 0.309}, "mean_coordination": {"mean": 4.155, "standard_error": 0.008}, "formation_energy_ev_per_atom": {"mean": -2.903, "standard_error": 0.006}, "r2scan_gap_ev": {"mean": 4.458, "standard_error": 0.116}, "hse06_gap_ev": {"mean": 5.561, "standard_error": 0.126}, "each_glass_density_g_per_cm3": [2.406, 2.383, 2.356, 2.388, 2.375, 2.385, 2.376, 2.394, 2.439, 2.303, 2.368, 2.34, 2.418, 2.374, 2.273, 2.4], "neighbours": {"Mg": {"O": {"number": 4.546, "distance_angstrom": 2.072}}, "Si": {"O": {"number": 4.004, "distance_angstrom": 1.628}}}, "small_cells": {"asked": 6, "relaxed": 6, "with_hse06": 6, "whose_relaxation_ended_early": 0, "with_crystalline_order": 0}, "run_times": ["a learned potential's quench at 7 K/ps in LAMMPS, 4 melts to a run, 4 runs (400 atoms): 3,998 to 4,790 s each on 4 vCPUs (AMD EPYC).", "a learned potential's quench of 6 small cells in LAMMPS (79 atoms): 250 s on 4 vCPUs (AMD EPYC).", "r²SCAN relaxation, 6 runs (79 to 81 atoms): 26 to 61 s each on 16 vCPUs (AMD EPYC, Intel Xeon).", "r²SCAN single point, 6 runs (79 to 81 atoms): 5 to 13 s each on 16 vCPUs (AMD EPYC, Intel Xeon).", "HSE06 single point, 6 runs (79 to 81 atoms): 13 to 28 s each on 16 vCPUs (AMD EPYC, Intel Xeon)."]}